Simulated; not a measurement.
{"property": "binding energies and charge levels of a defect pair", "host": "wurtzite AlN", "formula": "AlN", "space_group": "P6_3mc", "defect": "Ga on a site of Al next to Ti on a site of Al", "symbol": "Ga_Al–Ti_Al", "method": "The defects' values and the gaps are calculated by DFT, and not measured. The main ones are the hybrid HSE06's, with PBE0's and r²SCAN's beside them where those were obtained. The program is the DFT code, a plane-wave PAW code, at 420 eV, with one mean-value k-point in each supercell. In every functional the cell is held at r²SCAN's lattice, and the host's sites and the distances between them are r²SCAN's. At each charge r²SCAN relaxed many starts in the small cell (sites, bonds made or broken, spins and random moves), and the best of those in the main cell. HSE06 then relaxed the best few at the charges that might be stable, with further starts where a carrier might settle on one atom. PBE0, whose gap is wider, relaxed HSE06's lowest states again. Charged cells have Kumagai and Oba's correction (Phys. Rev. B 89, 195205), by our own code, with the static permittivity. Band edges are the perfect crystal's in the same functional, a hybrid's from a coarse mesh plus r²SCAN's change to a fine one, and they aren't shifted to the measured gap. As a check of the size, r²SCAN's lowest structures were relaxed again in the large cell. There is no spin–orbit coupling, dispersion term or vibrational energy. Each run's spin is collinear and fixed. Open shells with no net spin were tried only on dangling bonds in a covalent crystal, or where some moments had turned over by themselves. Holes on separate anions were mostly tried only with parallel spins, so their net spin is undecided.", "known_error": "Against 60 measured levels of pairs, most of them in Si and none a deep one in an oxide, this method's HSE06 missed by 0.09 eV on average and by at most 0.42, so close levels or spins may be in the wrong order, and 14 of the 60 came out metastable or at or beyond a band's edge. Against 18 measured binding energies HSE06 missed by 0.21 eV on average and by at most 0.74, nearly always binding too strongly. Other functionals' values weren't checked against measurements. Levels in wide-gap oxides and nitrides are probably less sure, since they move with the share of exact exchange. The large cell moved about 95% of r²SCAN's levels and bindings by 0.09 eV or less, though it tends to move a layered host's further. Searching 61 defects again, with three times the random moves, found a lower state in HSE06 for 5 of them, by 0.2 to 0.5 eV, and at 7 of 183 stable charges.", "definitions": "The two parts are nearest neighbours of their kinds of site, and an interstitial lies beside its partner or on an atom beside it. A binding energy is the separate parts' energy less the pair's, so it's positive where they attract. At a fixed charge the parts share it in the cheapest way that their counted states allow, which may leave a hole (h⁺) or an electron (e⁻) to the crystal. At a given Fermi level each has its own stable charge, and electrons come and go at that level. A neutral defect is the lowest of its neutral state and its charged ones with their carriers given to the crystal, at the band's edge or self-trapped. Each charge has the lowest sites, shape and spin that were found for it, so a level may join states on unlike sites. Levels are thermodynamic. Stable charges, structures and unlabelled values are HSE06's. A level at or just beyond an edge is of a localised state, and may lie inside the real gap, above all where HSE06's is too narrow. Another functional's values are for the same charges, from its own valence band, and may lie outside its own gap. They're left out where no such state was obtained in it, or its lowest isn't counted. A state isn't counted if a carrier has over 30% of its weight spread on the far half of the atoms, so shallow, hydrogen-like levels are missing, and such a donor or acceptor shows as charged across the gap. Nor is one in which the host breaks down at an extreme charge, by joining its anions with more holes than the parts bring or by further atoms leaving their sites, though most that have a milder charge's shape do count, as do most pairs with v_O at +2. Such states weren't searched in full. A state's energy is its cell's less the perfect cell's, with its electrons exchanged at the valence band's top and no reservoir for its atoms. Its nearest atoms are in Å from its middle. An atom's moment is the spin in its share of the cell, which can be a neighbour's dangling bond's. A small v is a vacancy.", "notes_with_values_in_HSE06_unless_they_name_another_method": [], "band_gap_eV": {"HSE06": 5.6, "PBE0": 6.32, "r2SCAN": 4.88}, "binding_energies": {"at_fixed_charge": [{"reaction": "Ga_Al(0) + Ti_Al(+1) → Ga_Al–Ti_Al(+1)", "binding_eV": {"HSE06": 0.02, "PBE0": 0.02, "r2SCAN": 0.02, "r2SCAN_in_the_large_cell": 0.02}}, {"reaction": "Ga_Al(0) + Ti_Al(0) → Ga_Al–Ti_Al(0)", "binding_eV": {"HSE06": 0.0, "PBE0": 0.0, "r2SCAN": 0.0, "r2SCAN_in_the_large_cell": 0.0}}, {"reaction": "Ga_Al(0) + Ti_Al(-1) → Ga_Al–Ti_Al(-1)", "binding_eV": {"HSE06": -0.03, "PBE0": -0.03, "r2SCAN": -0.03, "r2SCAN_in_the_large_cell": -0.02}}], "by_fermi_level_in_HSE06": [{"fermi_level": "the valence band's top", "reaction": "Ga_Al(0) + Ti_Al(+1) → Ga_Al–Ti_Al(+1)", "binding_eV": {"HSE06": 0.02}}, {"fermi_level": "mid-gap", "reaction": "Ga_Al(0) + Ti_Al(+1) → Ga_Al–Ti_Al(+1)", "binding_eV": {"HSE06": 0.02}}, {"fermi_level": "the conduction band's bottom", "reaction": "Ga_Al(0) + Ti_Al(-1) → Ga_Al–Ti_Al(-1)", "binding_eV": {"HSE06": -0.03}}], "between_neutral_defects_in_HSE06": {"binding_eV": {"HSE06": 0.0}, "with_their_carriers_in_the_crystal": []}, "further_apart_in_r2SCAN": {"charge": 1, "about": "Some pairings beyond nearest neighbours, on the nearest pair's kinds of site, each relaxed once at its spin, with no search. A negative energy means that it's bound more strongly.", "pairings": [{"sites_apart_Å": 4.37, "energy_above_the_nearest_pair_eV": {"r2SCAN": 0.0}}, {"sites_apart_Å": 4.37, "energy_above_the_nearest_pair_eV": {"r2SCAN": 0.01}}, {"sites_apart_Å": 4.37, "energy_above_the_nearest_pair_eV": {"r2SCAN": 0.02}}]}}, "stable_charges_in_HSE06": [1, 0, -1], "charge_transition_levels": [{"transition": "(+1/0)", "above_valence_band_eV": {"HSE06": 3.59, "PBE0": 3.96, "r2SCAN": 3.27, "r2SCAN_in_the_large_cell": 3.26}, "below_conduction_band_in_HSE06_eV": 2.01}, {"transition": "(0/-1)", "above_valence_band_eV": {"HSE06": 4.98, "PBE0": 5.36, "r2SCAN": 4.42, "r2SCAN_in_the_large_cell": 4.4}, "below_conduction_band_in_HSE06_eV": 0.62}], "parts_alone": {"Ga_Al": {"stable_charges_in_HSE06": [0], "charge_transition_levels": []}, "Ti_Al": {"stable_charges_in_HSE06": [1, 0, -1], "charge_transition_levels": [{"transition": "(+1/0)", "above_valence_band_eV": {"HSE06": 3.56, "PBE0": 3.93, "r2SCAN": 3.25, "r2SCAN_in_the_large_cell": 3.25}, "below_conduction_band_in_HSE06_eV": 2.04}, {"transition": "(0/-1)", "above_valence_band_eV": {"HSE06": 4.95, "PBE0": 5.33, "r2SCAN": 4.4, "r2SCAN_in_the_large_cell": 4.38}, "below_conduction_band_in_HSE06_eV": 0.65}]}}, "states": [{"method": "HSE06", "charge": 1, "stable_for_fermi_levels_eV": [0.0, 3.59], "net_spin_μB": 0, "structure": "One Ti lies on a 4-fold site of Al, with 4 N at 1.91 Å. One Ga lies on a 4-fold site of Al, with 4 N at 1.93 to 1.98 Å. Those two atoms are 3.15 Å apart.", "energy_eV": {"HSE06": -5207.258}, "of_which_Kumagai_Oba_correction_eV": 0.316, "nearest_atoms": ["Ti 0.79 -0.46 -1.28", "Ga -0.79 0.46 1.28", "N 2.37 0.46 -1.83", "N 0.79 -2.28 -1.83", "N -0.79 0.46 -1.83", "N 0.83 -0.48 0.63", "N -0.76 2.28 0.65", "N -2.36 -0.48 0.65", "N -0.76 0.44 3.21"]}, {"method": "HSE06", "charge": 0, "stable_for_fermi_levels_eV": [3.59, 4.98], "net_spin_μB": 1, "structure": "One Ga lies on a 4-fold site of Al, with 4 N at 1.93 to 1.96 Å. One Ti lies on a 4-fold site of Al, with 4 N at 1.96 to 2.05 Å. Those two atoms are 3.19 Å apart. Its largest moments, in μB, are 0.86 on Ti.", "energy_eV": {"HSE06": -5203.672}, "of_which_Kumagai_Oba_correction_eV": 0, "nearest_atoms": ["Ga 0.79 0.46 1.31", "Ti -0.79 -0.46 -1.31", "N -0.81 -0.46 0.74", "N 2.38 -0.45 0.70", "N 0.79 2.31 0.70", "N 0.79 0.47 3.27", "N -0.75 -2.36 -1.80", "N -2.42 0.55 -1.81", "N 0.89 0.54 -1.81"], "next_state_found": {"method": "HSE06", "higher_by_eV": {"HSE06": 0.02}, "net_spin_μB": 1, "structure": "One Ti lies on a 4-fold site of Al, with 4 N at 1.96 to 2.06 Å. One Ga lies on a 4-fold site of Al, with 4 N at 1.93 to 1.95 Å. Those two atoms are 3.04 Å apart. Its largest moments, in μB, are 0.86 on Ti."}}, {"method": "HSE06", "charge": -1, "stable_for_fermi_levels_eV": [4.98, 5.6], "net_spin_μB": 2, "structure": "One Ga lies on a 4-fold site of Al, with 4 N at 1.89 to 1.98 Å. One Ti lies on a 4-fold site of Al, with 5 N at 2.06 to 2.75 Å. Those two atoms are 3.26 Å apart. Its largest moments, in μB, are 1.57 on Ti.", "energy_eV": {"HSE06": -5198.695}, "of_which_Kumagai_Oba_correction_eV": 0.094, "nearest_atoms": ["Ga 0.77 0.45 1.36", "Ti -0.77 -0.45 -1.36", "N -0.81 -0.47 0.85", "N 2.39 -0.46 0.78", "N 0.79 2.31 0.78", "N 0.80 0.46 3.34", "N -2.52 0.58 -1.75", "N 0.99 0.57 -1.75", "N -0.76 -2.48 -1.75"]}, {"method": "HSE06", "charge": -2, "stable_for_fermi_levels_eV": null, "net_spin_μB": 1, "structure": "One Ga lies on a 4-fold site of Al, with 3 N at 2.05 Å and 1 Ti at 2.59 Å. One Ti lies 0.33 Å from a 4-fold site of Al, with 4 N at 1.89 to 2.29 Å and 1 Ga at 2.59 Å. Those two atoms are 2.59 Å apart. Of the host's other atoms, these have drawn together: Al–N from 3.08 to 1.96 Å. Its largest moments, in μB, are 0.86 on Ti.", "energy_eV": {"HSE06": -5192.786}, "of_which_Kumagai_Oba_correction_eV": 0.547}, {"method": "HSE06", "charge": -3, "stable_for_fermi_levels_eV": null, "net_spin_μB": 0, "structure": "One Ga lies on a 4-fold site of Al, with 3 N at 2.07 to 2.11 Å and 1 Ti at 2.43 Å. One Ti lies 0.45 Å from a 4-fold site of Al, with 4 N at 1.88 to 2.46 Å and 1 Ga at 2.43 Å. Those two atoms are 2.43 Å apart. Of the host's other atoms, these have drawn together: Al–N from 3.08 to 1.94 Å.", "energy_eV": {"HSE06": -5186.462}, "of_which_Kumagai_Oba_correction_eV": 1.379}], "search": {"charges_tried": [-3, -2, -1, 0, 1, 2, 3], "r2SCAN_relaxations_in_the_small_cell": 331, "r2SCAN_relaxations_in_the_main_cell": 31, "HSE06_relaxations": 14}, "host_crystal": {"lattice": "relaxed in r²SCAN", "primitive_cell_Å": ["3.1066 0.0000 0.0000", "-1.5533 2.6904 0.0000", "0.0000 0.0000 4.9785"], "atoms_Å": ["Al 0.0000 1.7936 0.0010", "Al 1.5533 0.8968 2.4902", "N 0.0000 1.7936 1.9008", "N 1.5533 0.8968 4.3900"], "static_permittivity_in_r2SCAN_xx_yy_zz": [7.7, 7.7, 9.1], "supercells": {"small": {"atoms": 72, "nearest_image_Å": 9.6}, "main": {"atoms": 160, "nearest_image_Å": 12.4, "matrix": [[-4, 0, 0], [1, -2, 2], [2, 5, 0]], "k_point": [0.188, 0.145, 0.25]}, "large": {"atoms": 320, "nearest_image_Å": 15.9}}}, "run_times": ["search of many r²SCAN relaxations, four at a time, in the small cell, 10 runs (72 atoms): 298 to 1,112 s each on 16 vCPUs (AMD EPYC).", "r²SCAN relaxation, in the main cell, 35 runs: 26 to 227 s each on 8 vCPUs (AMD EPYC, Intel Xeon).", "HSE06 band edges, in the primitive cell (4 atoms): 8 s on 32 vCPUs (AMD EPYC).", "r²SCAN band edges, in the primitive cell, 2 runs (4 atoms): 6 to 10 s each on 32 vCPUs (AMD EPYC).", "HSE06 relaxation, in the main cell, 15 runs: 5 to 15 s each on one H100.", "r²SCAN relaxation, in the large cell: 29 s on 32 vCPUs (AMD EPYC).", "r²SCAN relaxation, in the large cell, 3 runs: 5 to 7 s each on one H100.", "PBE0 relaxation, in the main cell, 4 runs: 4 to 9 s each on one H100.", "PBE0 band edges, in the primitive cell (4 atoms): 9 s on 32 vCPUs (AMD EPYC)."]}